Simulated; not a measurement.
{"material": "amorphous SiO₂/largely crystalline HfO₂ with an oxide layer of 50% Ca and 50% Ce, at 10.9×10¹⁴ cations/cm²", "family": "thinner and thicker dipole layers between amorphous silica and largely crystalline hafnia", "design": {"dopant": "Ca", "codopant": "Ce", "share": 50, "cations": 12}, "added_cations_1e14_per_cm2": {"Ca": 5.44, "Ce": 5.44}, "method": "Learned potentials made this structure. NEP89 quenched the two films, and PET-MAD relaxed them, and then, with every mass set to 25 u, melted the middle of the stack at 5000 K, held it at 3200 K for 4.5 ps, cooled it to 1400 K in 9 ps and then to 100 K, and relaxed it. r²SCAN at 500 eV (PAW, Γ point, dipole correction) then relaxed it for up to 12 steps, towards 0.12 eV/Å. Atoms tagged 0 stayed where the potentials put them, and those tagged 2 moved as one body. The undoped stacks' and crystalline oxides' values were calculated beforehand in the DFT code, with the same PAW files. A threshold shift is the vacuum step of a blank, which is the same stack with a layer of HfO₂, less this stack's. The blank's layer has as many cations as this one. What HSE06 adds to the blank is taken from a blank with eight. No cell was tested for whether bonds still join the silica to the hafnia.", "check_against_measurements": "At this dose the method failed its check. With La, Al and Y, mean shifts from the blank were 0.37 V off, where predicting no shift gives 0.29, though the three came out in the measured order. From the stack with no layer, which wasn't the check's zero, they were 0.20 V off. The measured values were interpolated or scaled from other doses, and the other elements and quantities are unchecked at this one. No measured shift was compared for Ca. No measured shift was compared for Ce.", "limits": "There is no silicon channel, gate metal or fixed charge, and the layer was put at the interface by hand. The potentials have no explicit long-range electrostatics. PET-MAD's energies favour large dipoles more than r²SCAN's do, so it probably exaggerates differences between layers. The slab's free faces can set its gap. The melt's height is fixed by an assumed volume for each oxide, which the added thickness mostly repeats.", "note": "This is one small glass. Its step scatters from glass to glass by 0.6 to 1.2 V, depending on the layer, so only the mean of many is a prediction. A state's shares are as the DFT code divides it among the atoms, and another division would give other shares.", "zero_of_the_shifts": "The blank only adds HfO₂ to HfO₂, which should shift nothing, yet its vacuum step lies 0.41 ± 0.05 V from that of the stack with no layer, for an unknown cause. So the zero of these shifts is unsure by about that much, and those from the blank were mostly more negative than the measured ones.", "threshold_shift_of_all_cells_V": {"mean": -0.842, "standard_error": 0.06, "cells": 122, "mean_from_the_stack_with_no_layer": -0.416}, "r2SCAN": {"vacuum_step_hafnia_less_silica_eV": -0.877, "slab_gap_eV": 0.739, "highest_filled_state_shares": {"O": 0.93, "Si": 0.02, "Hf": 0.0, "Ce": 0.02, "Ca": 0.02}, "lowest_empty_state_shares": {"O": 0.03, "Si": 0.0, "Hf": 0.0, "Ce": 0.97, "Ca": 0.0}, "threshold_shift_V": -0.779, "largest_force_left_eV_per_angstrom": 0.271, "dopants": {"Ca": {"effective_coordination_number": 5.35, "oxygen_bond_angstrom": 2.384, "share_of_its_oxygens_on_Si": 0.46, "share_of_its_oxygens_on_Hf": 0.43}, "Ce": {"effective_coordination_number": 5.3, "oxygen_bond_angstrom": 2.242, "share_of_its_oxygens_on_Si": 0.41, "share_of_its_oxygens_on_Hf": 0.48}}, "Si_O_Si_bridges": 42, "oxygens_on_one_Si": 14, "O_O_bonds": 0}, "structure_from_the_learned_potentials": {"cell_angstrom": [10.5, 10.5, 30.0], "elements": "O Si O O Si O O O O O O O Si Si O O Si Si O O Si O O O O O O Si Si O Si Si O Si Si Si O Si O O O Si Si O O O O O Si Si O O Si Si O O O O O O Si O O O O Si O O O O Si O O O O Hf O O Hf O O O O O O O Hf O O O O O O Hf O O O O Hf O O O Hf Hf O O Hf Hf O O O O O O O O Hf O Hf O Hf Hf O Hf O Hf O Hf O Hf Hf O Hf O O Hf O Hf Hf O O Hf O Hf O Ce O Ce O O Ce O Ca O Ca O O Ca Ce O Ca Ce O O O O Ce O Ca O Ca O O O", "tags": "111010100010011100000100100111111011000101011111000100100001010010110010122222112211112221212122112212111122211111121222122221212111212122211211111111111111111111111111111111", "positions_angstrom": [[2.504, 6.484, 9.605], [6.773, 5.182, 13.761], [0.332, 1.454, 9.481], [10.174, 3.996, 5.091], [10.408, 2.123, 12.769], [6.128, 1.006, 5.569], [5.543, 1.558, 9.941], [4.032, 7.667, 8.192], [0.287, 7.834, 7.407], [8.171, 8.088, 7.756], [5.827, 10.014, 11.771], [9.475, 1.37, 5.482], [5.433, 10.312, 6.463], [3.33, 5.052, 9.328], [9.73, 8.182, 9.699], [8.659, 8.554, 13.624], [9.619, 8.668, 8.157], [2.504, 10.096, 6.725], [2.319, 4.42, 5.469], [2.261, 8.677, 5.923], [0.765, 8.012, 5.862], [6.93, 6.784, 9.883], [1.303, 0.606, 6.352], [10.314, 9.224, 5.252], [5.241, 7.353, 11.859], [5.412, 8.695, 6.146], [7.575, 3.194, 5.393], [0.173, 8.787, 10.897], [5.429, 1.066, 11.486], [4.812, 5.291, 10.034], [4.661, 8.867, 11.738], [9.476, 1.041, 10.279], [10.128, 4.267, 9.735], [4.936, 7.294, 6.888], [5.835, 6.184, 10.922], [6.312, 2.251, 13.999], [6.409, 2.52, 7.695], [6.594, 1.3, 8.756], [6.242, 6.45, 7.335], [2.583, 3.877, 10.188], [8.523, 5.543, 8.315], [9.215, 7.027, 13.445], [10.264, 0.127, 6.136], [8.078, 1.114, 9.421], [0.48, 8.109, 12.325], [7.224, 3.642, 14.065], [10.464, 3.703, 13.003], [3.854, 1.268, 11.767], [9.132, 2.937, 5.799], [0.816, 5.0, 5.723], [6.099, 10.469, 7.946], [1.626, 8.832, 10.219], [6.217, 2.586, 6.07], [9.75, 4.507, 8.189], [1.336, 1.557, 12.177], [9.269, 3.171, 7.404], [0.504, 5.069, 7.321], [4.152, 6.164, 6.012], [0.719, 6.55, 5.159], [6.388, 1.998, 12.365], [3.755, 4.588, 6.242], [10.05, 4.61, 17.074], [2.544, 9.824, 8.317], [3.454, 4.271, 7.806], [7.997, 6.118, 14.261], [7.463, 6.754, 8.328], [4.052, 8.974, 10.266], [0.676, 7.474, 17.55], [3.888, 0.28, 6.322], [4.923, 3.544, 5.744], [2.918, 8.329, 9.271], [9.679, 10.195, 7.599], [3.71, 9.396, 19.282], [2.663, 2.54, 22.889], [10.438, 2.532, 23.084], [4.067, 7.782, 23.379], [2.696, 0.783, 24.84], [7.947, 0.784, 24.84], [10.103, 4.399, 19.141], [3.877, 7.813, 21.284], [10.431, 6.028, 23.088], [7.941, 4.283, 24.855], [3.476, 4.297, 21.182], [6.374, 6.262, 18.886], [6.251, 2.032, 19.616], [1.326, 7.88, 21.054], [9.314, 4.279, 23.379], [2.691, 4.28, 24.85], [0.257, 0.777, 24.899], [8.922, 2.685, 19.054], [2.655, 6.026, 22.892], [9.114, 4.383, 21.097], [7.905, 6.026, 22.894], [7.661, 6.043, 20.608], [7.914, 2.542, 22.894], [10.438, 9.527, 23.08], [2.21, 9.448, 15.337], [6.279, 9.718, 19.536], [1.405, 2.531, 24.472], [7.944, 7.78, 24.845], [3.896, 0.743, 21.168], [5.503, 7.786, 24.909], [5.152, 7.802, 19.521], [3.039, 2.219, 17.108], [6.587, 7.711, 21.023], [3.701, 6.356, 19.192], [4.067, 4.283, 23.379], [6.656, 2.534, 24.476], [5.184, 9.531, 23.087], [0.952, 5.809, 19.73], [4.765, 2.545, 14.375], [1.179, 1.749, 17.614], [9.118, 7.722, 21.227], [9.037, 6.232, 19.013], [9.14, 9.347, 19.25], [0.253, 7.78, 24.904], [9.831, 6.572, 16.513], [5.507, 0.783, 24.902], [9.319, 7.778, 23.376], [5.5, 4.283, 24.908], [7.848, 9.385, 20.766], [4.073, 0.785, 23.375], [2.692, 7.78, 24.846], [6.651, 6.032, 24.479], [5.188, 2.535, 23.086], [7.751, 2.708, 20.718], [5.181, 6.034, 23.093], [2.395, 9.572, 20.79], [2.662, 9.53, 22.891], [2.585, 6.165, 20.794], [10.481, 7.759, 19.532], [0.949, 3.147, 19.884], [1.404, 9.527, 24.471], [3.958, 4.021, 16.939], [7.914, 9.53, 22.892], [2.486, 2.443, 20.813], [0.25, 4.278, 24.905], [9.324, 0.779, 23.374], [6.654, 9.532, 24.473], [1.271, 0.754, 20.88], [3.577, 2.393, 19.128], [1.4, 6.027, 24.476], [4.858, 8.12, 17.408], [4.884, 0.672, 19.23], [7.015, 1.028, 14.771], [3.472, 4.601, 14.9], [6.548, 5.226, 12.092], [2.116, 7.719, 13.898], [10.011, 1.236, 14.066], [10.434, 6.828, 14.601], [10.312, 0.804, 18.997], [9.241, 2.022, 11.562], [1.001, 5.271, 11.431], [5.512, 5.59, 14.662], [2.949, 0.875, 13.831], [1.212, 9.457, 19.014], [3.624, 9.116, 12.947], [4.954, 4.341, 19.18], [2.828, 8.593, 17.193], [9.862, 10.185, 11.078], [8.62, 4.217, 11.444], [2.298, 1.65, 10.201], [8.69, 0.793, 21.142], [9.38, 6.185, 12.096], [9.419, 0.542, 16.756], [2.867, 6.781, 15.665], [8.662, 10.1, 15.14], [4.191, 0.637, 17.295], [6.4, 6.82, 16.562], [2.57, 5.684, 13.222], [10.42, 2.618, 15.847], [2.221, 2.693, 15.279], [6.571, 4.373, 20.811], [8.371, 7.86, 16.447]]}, "structure_after_r2SCAN": {"cell_angstrom": [10.5, 10.5, 30.0], "elements": "O Si O O Si O O O O O O O Si Si O O Si Si O O Si O O O O O O Si Si O Si Si O Si Si Si O Si O O O Si Si O O O O O Si Si O O Si Si O O O O O O Si O O O O Si O O O O Si O O O O Hf O O Hf O O O O O O O Hf O O O O O O Hf O O O O Hf O O O Hf Hf O O Hf Hf O O O O O O O O Hf O Hf O Hf Hf O Hf O Hf O Hf O Hf Hf O Hf O O Hf O Hf Hf O O Hf O Hf O Ce O Ce O O Ce O Ca O Ca O O Ca Ce O Ca Ce O O O O Ce O Ca O Ca O O O", "tags": "111010100010011100000100100111111011000101011111000100100001010010110010122222112211112221212122112212111122211111121222122221212111212122211211111111111111111111111111111111", "positions_angstrom": [[2.468, 6.549, 9.551], [6.77, 5.417, 13.789], [0.371, 1.604, 9.348], [10.174, 3.996, 5.091], [10.29, 2.23, 12.66], [6.128, 1.006, 5.569], [5.516, 1.64, 9.892], [4.032, 7.667, 8.192], [0.287, 7.834, 7.407], [8.171, 8.088, 7.756], [5.844, 10.216, 11.732], [9.475, 1.37, 5.482], [5.433, 10.312, 6.463], [3.326, 5.137, 9.305], [9.733, 8.194, 9.684], [8.372, 8.755, 13.319], [9.619, 8.668, 8.157], [2.504, 10.096, 6.725], [2.319, 4.42, 5.469], [2.261, 8.677, 5.923], [0.765, 8.012, 5.862], [6.934, 6.817, 9.875], [1.303, 0.606, 6.352], [10.314, 9.224, 5.252], [5.289, 7.529, 11.841], [5.412, 8.695, 6.146], [7.575, 3.194, 5.393], [0.142, 8.884, 10.816], [5.409, 1.256, 11.46], [4.773, 5.406, 10.066], [4.698, 9.038, 11.709], [9.506, 1.171, 10.126], [10.124, 4.281, 9.73], [4.936, 7.294, 6.888], [5.818, 6.308, 10.936], [6.146, 2.552, 13.891], [6.409, 2.52, 7.695], [6.594, 1.3, 8.756], [6.242, 6.45, 7.335], [2.566, 3.977, 10.188], [8.523, 5.543, 8.315], [9.225, 7.354, 13.152], [10.264, 0.127, 6.136], [8.088, 1.133, 9.336], [0.151, 8.226, 12.272], [7.17, 3.845, 14.132], [10.248, 3.802, 12.962], [3.824, 1.428, 11.751], [9.132, 2.937, 5.799], [0.816, 5.0, 5.723], [6.099, 10.469, 7.946], [1.668, 8.808, 10.339], [6.217, 2.586, 6.07], [9.75, 4.507, 8.189], [1.263, 1.734, 12.103], [9.269, 3.171, 7.404], [0.504, 5.069, 7.321], [4.152, 6.164, 6.012], [0.719, 6.55, 5.159], [6.33, 2.307, 12.253], [3.755, 4.588, 6.242], [9.434, 5.045, 16.769], [2.544, 9.824, 8.317], [3.454, 4.271, 7.806], [8.057, 6.308, 14.196], [7.463, 6.754, 8.328], [4.074, 9.067, 10.233], [0.026, 7.89, 17.226], [3.888, 0.28, 6.322], [4.923, 3.544, 5.744], [2.935, 8.363, 9.275], [9.679, 10.195, 7.599], [3.019, 10.011, 18.968], [1.944, 3.133, 22.572], [9.718, 3.125, 22.766], [3.348, 8.374, 23.062], [1.976, 1.376, 24.523], [7.228, 1.377, 24.523], [9.399, 4.928, 18.84], [3.183, 8.389, 20.972], [9.712, 6.621, 22.771], [7.222, 4.876, 24.537], [2.768, 4.907, 20.833], [5.608, 6.827, 18.671], [5.553, 2.642, 19.302], [0.616, 8.457, 20.737], [8.595, 4.872, 23.062], [1.972, 4.873, 24.532], [-0.463, 1.37, 24.581], [8.228, 3.226, 18.748], [1.935, 6.619, 22.574], [8.421, 4.948, 20.784], [7.185, 6.619, 22.576], [6.972, 6.611, 20.319], [7.194, 3.135, 22.576], [9.718, 10.12, 22.763], [1.879, 9.727, 15.078], [5.587, 10.325, 19.301], [0.686, 3.124, 24.154], [7.224, 8.372, 24.527], [3.182, 1.33, 20.863], [4.783, 8.379, 24.592], [4.492, 8.451, 19.294], [2.364, 2.8, 16.871], [5.918, 8.301, 20.756], [2.866, 7.135, 18.779], [3.348, 4.876, 23.061], [5.936, 3.127, 24.159], [4.464, 10.124, 22.77], [0.212, 6.361, 19.478], [4.612, 2.963, 14.153], [0.48, 2.326, 17.201], [8.432, 8.281, 20.902], [8.307, 6.759, 18.648], [8.438, 9.89, 18.923], [-0.467, 8.373, 24.586], [9.206, 6.941, 16.138], [4.788, 1.376, 24.584], [8.6, 8.37, 23.059], [4.781, 4.876, 24.59], [7.186, 9.967, 20.465], [3.354, 1.377, 23.058], [1.972, 8.372, 24.529], [5.932, 6.625, 24.162], [4.469, 3.128, 22.769], [7.069, 3.264, 20.407], [4.461, 6.627, 22.775], [1.678, 10.152, 20.463], [1.942, 10.123, 22.573], [1.862, 6.764, 20.47], [9.772, 8.298, 19.194], [0.294, 3.714, 19.502], [0.684, 10.12, 24.154], [3.436, 4.533, 16.713], [7.194, 10.123, 22.574], [1.774, 3.01, 20.512], [-0.47, 4.871, 24.588], [8.605, 1.372, 23.056], [5.934, 10.124, 24.156], [0.563, 1.325, 20.502], [2.896, 2.955, 18.862], [0.68, 6.62, 24.158], [4.314, 8.784, 17.194], [4.204, 1.263, 18.91], [6.624, 1.207, 14.609], [3.324, 4.924, 14.634], [6.5, 5.365, 12.124], [2.0, 8.047, 13.706], [9.791, 1.336, 13.896], [10.291, 7.251, 14.473], [9.622, 1.333, 18.596], [9.203, 2.13, 11.395], [0.878, 5.418, 11.331], [5.478, 5.874, 14.62], [2.934, 1.149, 13.937], [0.517, 9.949, 18.67], [3.672, 9.334, 12.909], [4.297, 4.873, 18.939], [2.213, 8.824, 17.036], [9.948, 10.327, 10.893], [8.488, 4.312, 11.365], [2.28, 1.822, 10.21], [7.988, 1.367, 20.838], [9.277, 6.261, 11.968], [8.819, 0.983, 16.51], [2.722, 7.108, 15.452], [8.285, 10.28, 14.909], [3.593, 1.296, 16.947], [5.748, 7.376, 16.411], [2.409, 6.008, 12.984], [9.78, 3.122, 15.416], [1.952, 3.125, 14.917], [5.894, 4.944, 20.545], [7.788, 8.351, 16.102]]}, "run_times": ["melt and quench of 2 cells with the learned potential PET-MAD, 64 runs (174 atoms): 2,897 to 6,172 s each on 4 vCPUs (AMD EPYC, Intel Xeon).", "r²SCAN relaxation, 128 runs (174 atoms): 492 to 6,508 s each on 16 vCPUs (AMD EPYC, Intel Xeon).", "HSE06 single point, 3 runs (174 atoms): 1,021 to 1,399 s each on 16 vCPUs (Intel Xeon)."]}